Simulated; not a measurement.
{"property": "capture of carriers at a defect's level", "host": "β-Si₃N₄", "formula": "Si3N4", "space_group": "P6_3/m", "defect": "P on a site of Si next to a vacancy of Si", "symbol": "P_Si–v_Si", "level": "(+1/0)", "series": ["Capture at the levels of P_Si–v_Si in β-Si₃N₄", "Capture at the (+1/0) level of P_Si in β-Si₃N₄, alone and with a neighbouring defect", "Capture at the (+1/0) level of v_Si in β-Si₃N₄, alone and with a neighbouring defect"], "method": "Every value is calculated by DFT, and not measured, in our plane-wave PAW DFT code. Each is under its method's name: the screened hybrid HSE06; DD-r²SCAN, which is r²SCAN with a share of 1/ε∞ = 0.248 of unscreened exact exchange; the middle-range hybrid HISS; or plain r²SCAN, whose gap is too narrow. The cell has 168 sites, on r²SCAN's lattice, with one mean-value k-point and smooth cutoffs centred on 480 eV (HSE06 and HISS) and 510 eV (DD-r²SCAN and r²SCAN). Each charge's start came from a search of many sites, shapes and spins in r²SCAN and HSE06, on an earlier build. HSE06 relaxed those starts. To find two states that a downhill path joins, one charge's structure is then given the other charge and relaxed. Each method relaxed both states at those spins, and followed each along the line through the minima, with closed shells kept unpolarised. Lower electronic states were searched for at both minima's structures, and not at the other points. The points take a looser SCF tolerance than the default, which moved a test's energy by under 0.2 meV. Where the carrier leaves its orbital on the defect, the difference of the two curves is extended as a straight line. Levels have Kumagai and Oba's correction (Phys. Rev. B 89, 195205), and count from that method's own band edges. The ions beyond the cell are added, as a second vibration that a point charge displaces, to the relaxation energies, Huang–Rhys factors, light, barriers and cross-sections. Cross-sections follow Alkauskas, Yan and Van de Walle (Phys. Rev. B 90, 075202), on each method's anharmonic curves. All take HSE06's electron–phonon coupling with the bands within 26 meV of the edge, uncorrected for the cell's charge, and a point charge's Sommerfeld factor at HSE06's harmonic mean mass. That analysis is by our own code. There is no spin–orbit coupling, dispersion term, vibrational entropy or narrowing of the gap by vibrations.", "lab_check": {"result": "This kind missed most of the marks that were set before it was compared with measurements. Only its levels passed. The figures are HSE06's, mostly for Si, Ge and GaN, and no gate oxide or silicon nitride was checked.", "levels": "Passed in HSE06 and DD-r²SCAN, and missed in the other two. 55 of 57 were found, and missed by 0.13 eV on average (10% of the gap), and by up to 0.67. DD-r²SCAN's missed by 0.13, HISS's by 0.18 and r²SCAN's by 0.28. Differences within a host missed by 0.14 eV, which is 90% of their mean size, though those over 0.2 eV had the right sign in 93% of pairs. The only three in oxides (Ga₂O₃ and ZnO) were all about 0.4 eV too shallow (34 to 71% of their depth). HSE06's gaps of GaN and AlN are 8% too narrow, and the other hybrids' 5 to 16% too wide. Oxides' gaps may be further off.", "relaxation_energies": "Missed. 20 were too large by 0.17 eV on average (53% of the measured mean), as an offset and not a factor, and the other hybrids' were larger still. In GaN about 0.07 eV of that comes from how the measured ones are defined. Changes within a host were good to 28%, and those over 0.1 eV had the right sign in 96% of pairs. Ten phonon energies were 37% too low, largely as they leave out the ions beyond the cell.", "light": "Missed. All 16 energies were too low, by 0.45 eV on average (17%; DD-r²SCAN's missed by 12% and HISS's by 11%) and by up to 1.3 in ZnO, though changes over 0.2 eV within a host all had the right sign. Ten widths in GaN were within 11% on average, but their order was unreliable.", "cross_sections": "Missed badly. 30 of 44 got a value. The 16 that release under three times their relaxation energy were off by a median factor of 10, and by up to 10⁵. The other 14 were off by a median factor of about 6,000, and by up to 10¹⁰ or more, nearly all too low, as were all 7 at attractive centres.", "barriers": "Missed. The cross-sections' own had a value for only 11, which missed by 0.02 eV on average, or as much as their size. Of the 16 classical barriers on the curves, 8 were under 0.1 eV, and the rest were 0.12 to 2.3 eV. So a high barrier or a small cross-section here doesn't show that the real capture is slow."}, "known_error": "A random sample, of 69 levels of 25 defects, was repeated in HSE06 in a cell about twice as large, at one k-point. In gaps over 2 eV the levels moved by 0.3% of the gap on average, the relaxation energies by 1.5% of their mean and the barriers by 5% of theirs. In narrower gaps those were 1.3%, 7% and 27%, the last mostly in a few cases. Cross-sections typically moved under twofold, but at worst by over 10⁵ (in Ge). By the later, fuller set of those repeats, about one in nine distances between the minima, and one in seven Huang–Rhys factors, moved by 10% or more. Searching 26 crossings in all coordinates changed their barriers by about 20% of their mean, and lowered 5 by over 0.1 eV. In a small cell, VASP's HSE06 repeated 172 sums of the two relaxation energies to 0.3% of their mean in the wider gaps, and to 0.5% in the narrower. In one more it ended in another electronic state, and was 55% higher. A barrier that rests on an extended curve is rough. Searching 61 defects again, with three times the random moves, found a lower state at 7 of their 183 stable charges (4%).", "definitions": "Q is the mass-weighted distance along the straight line from the higher charge's minimum (x = 0) to the lower's (x = 1). A charge's relaxation energy is its energy at the other's structure above its own minimum. Its phonon energy is from the cell's curvature along Q about that minimum, and its Huang–Rhys factor counts the phonons in its relaxation. A barrier on the curves is the least classical energy at which the two states meet, with the carrier at its band's edge. Tunnelling or a crossing off the line can make a real activation energy far lower, and a repulsive centre's field adds to it. Marcus's is (released − λ)²/4λ, for the mean relaxation energy λ, where the two are within twofold. A capture is inverted if it releases more than the final charge's relaxation energy. Light's energies are vertical ones, between the level and that band's edge. They're given where they lie in the gap and both charges keep the carrier on the defect, and don't show that it glows. A width is at half height, for a Gaussian. It takes one vibration along the line for all those in the cell, and so is narrower than they would give wherever soft and stiff ones both take part. A cross-section is for direct capture by many phonons alone, into one final structure, and is the coefficient over √(3kT/m), with the density-of-states mass. It leaves out capture through excited or hydrogen-like states, other vibrations, Auger capture and light, so a real one can be far larger. The carrier is taken to be in its band, though many oxides trap holes by themselves. A host's atom between the sites, with an empty site beside it, has sometimes just swung aside by about 1 Å, with its bonds whole. A small v is a vacancy.", "notes_with_values_in_HSE06_unless_they_name_another_method": ["Some of these results are doubtful; see the notes after them."], "band_gap_eV": {"HSE06": 5.77, "DD-r²SCAN": 6.95, "HISS": 6.62, "r²SCAN": 4.99}, "level_above_valence_band_eV": {"HSE06": 0.26, "DD-r²SCAN": 0.82, "HISS": 0.66, "r²SCAN": -0.15}, "distance_between_the_minima_u½Å": {"HSE06": 0.97, "DD-r²SCAN": 1.04, "HISS": 1.06, "r²SCAN": 0.64}, "longest_move_of_an_atom_Å": {"HSE06": 0.11, "DD-r²SCAN": 0.12, "HISS": 0.13, "r²SCAN": 0.07}, "part_of_each_relaxation_energy_from_ions_beyond_the_cell_eV": 0.21, "states": [{"charge": 1, "net_spin_μB": 2, "structure_in_HSE06": "One N lies between the sites, with 1 N at 1.41 Å and 2 Si at 1.83 to 1.89 Å. One P lies on a 4-fold site of Si, with 4 N at 1.55 to 1.69 Å. A 4-fold site of Si is empty, 2.83 Å from the N and 3.04 Å from the P. A 3-fold site of N is empty, 1.12 Å from the N and 4.27 Å from the P. The two empty sites are 1.73 Å apart. Those two atoms are 5.32 Å apart. Of the host's other atoms, these have drawn together: Si–N from 3.11 to 1.75 Å. Of the host's other atoms, these have drawn apart: Si–N from 1.73 to 2.65 Å.", "relaxation_is_a_rough_one_from_an_extended_curve_in": "HSE06 and r²SCAN", "relaxation_energy_eV": {"HSE06": 0.66, "DD-r²SCAN": 0.82, "HISS": 0.9, "r²SCAN": 0.4}, "phonon_energy_meV": {"HSE06": 68, "DD-r²SCAN": 70, "HISS": 72, "r²SCAN": 49}, "Huang_Rhys_factor": {"HSE06": 8.3, "DD-r²SCAN": 10.0, "HISS": 11.0, "r²SCAN": 5.5}}, {"charge": 0, "net_spin_μB": 1, "structure_in_HSE06": "One N lies between the sites, with 1 N at 1.50 Å and 2 Si at 1.73 to 1.77 Å. One P lies on a 4-fold site of Si, with 4 N at 1.55 to 1.69 Å. A 4-fold site of Si is empty, 2.75 Å from the N and 3.04 Å from the P. A 3-fold site of N is empty, 1.05 Å from the N and 4.27 Å from the P. The two empty sites are 1.73 Å apart. Those two atoms are 5.25 Å apart. Of the host's other atoms, these have drawn together: Si–N from 3.11 to 1.79 Å. Of the host's other atoms, these have drawn apart: Si–N from 1.73 to 2.59 Å.", "relaxation_energy_eV": {"HSE06": 0.85, "DD-r²SCAN": 0.96, "HISS": 1.0, "r²SCAN": 0.5}, "phonon_energy_meV": {"HSE06": 79, "DD-r²SCAN": 79, "HISS": 80, "r²SCAN": 78}, "Huang_Rhys_factor": {"HSE06": 9.8, "DD-r²SCAN": 11.0, "HISS": 11.0, "r²SCAN": 5.3}}], "electron_capture": {"reaction": "P_Si–v_Si(+1) + e⁻ → P_Si–v_Si(0)", "centre": "attractive", "energy_released_eV": {"HSE06": 5.51, "DD-r²SCAN": 6.13, "HISS": 5.97, "r²SCAN": 5.13}, "barrier_rests_on_an_extended_curve_in": "HSE06, DD-r²SCAN, HISS and r²SCAN", "barrier_on_the_curves_eV": {"HSE06": "over 2.5", "DD-r²SCAN": "over 2.5", "HISS": "over 2.5", "r²SCAN": "over 2.5"}, "Marcus's_barrier_eV": {"HSE06": "over 2.5", "DD-r²SCAN": "over 2.5", "HISS": "over 2.5", "r²SCAN": "over 2.5"}, "emitted_light_eV": {"HSE06": 4.66, "DD-r²SCAN": 5.18, "HISS": 4.97, "r²SCAN": 4.64}, "its_width_at_0_K_eV": {"HSE06": 0.66, "DD-r²SCAN": 0.68, "HISS": 0.69, "r²SCAN": 0.58}, "doubts_on_the_cross_section": "In HSE06 the capture releases over three times its relaxation energy, where one vibration gives far too little, and other routes usually take over. An attractive centre often captures much faster through its hydrogen-like states.", "direct_multiphonon_cross_section_at_300_K_cm²": {"HSE06": "under 1e-24", "DD-r²SCAN": "under 1e-24", "HISS": "under 1e-24", "r²SCAN": "under 1e-24"}, "in_HSE06": {"coupling_eV_per_u½Å": 0.0099, "coupling_taken_at": "P_Si–v_Si(+1)", "Sommerfeld_factor_at_300_K": 14.0}}, "hole_capture": {"reaction": "P_Si–v_Si(0) + h⁺ → P_Si–v_Si(+1)", "centre": "neutral", "energy_released_eV": {"HSE06": 0.26, "DD-r²SCAN": 0.82, "HISS": 0.66, "r²SCAN": -0.15}, "barrier_rests_on_an_extended_curve_in": "r²SCAN", "barrier_on_the_curves_eV": {"HSE06": 0.08, "DD-r²SCAN": 0.0, "HISS": 0.02}, "Marcus's_barrier_eV": {"HSE06": 0.08, "DD-r²SCAN": 0.0, "HISS": 0.02, "r²SCAN": 0.2}, "absorbed_light_that_frees_the_carrier_eV": {"HSE06": 1.11, "DD-r²SCAN": 1.77, "HISS": 1.65, "r²SCAN": 0.35}, "direct_multiphonon_cross_section_at_300_K_cm²": {"HSE06": 1.8e-15, "DD-r²SCAN": 1.5e-14, "HISS": 8.4e-15, "r²SCAN": 2.4e-18}, "its_range_among_the_hybrids_in_decades": 0.9, "in_HSE06": {"coupling_eV_per_u½Å": 0.077, "coupling_taken_at": "P_Si–v_Si(+1)", "Sommerfeld_factor_at_300_K": 1.0, "coefficient_at_300_K_cm³_per_s": 2.1e-08, "cross_section_cm²": {"150 K": 2.4e-15, "450 K": 1.7e-15}, "its_activation_energy_near_300_K_eV": -0.01}}, "agreement_between_methods": {"the_level_lies": {"in the gap's lower half": "HSE06, DD-r²SCAN and HISS", "outside the gap": "r²SCAN"}, "the_lower_barrier_on_the_curves_is": {"the hole's": "HSE06, DD-r²SCAN, HISS and r²SCAN"}, "the_electron's_capture_is": {"inverted": "HSE06, DD-r²SCAN, HISS and r²SCAN"}, "the_hole's_capture_is": {"not inverted": "HSE06, DD-r²SCAN, HISS and r²SCAN"}, "range_of_λ_among_the_hybrids_as_percent_of_its_mean": 22}, "atoms_in_HSE06": {"orbital_that_takes_the_carrier": "By Löwdin's projections at x = 0.5 and one k-point, which can make like atoms differ, it has 55% on N1 (mostly p) and 5% on N10 (mostly p), and 6% on the half of the atoms that is furthest from the defect.", "bonds_and_near_distances_that_change_most_Å_from_+1_to_0": ["Si2–N1 1.887 → 1.766", "Si1–N1 1.832 → 1.726", "N1–N2 1.415 → 1.495", "N1–N7 3.290 → 3.215", "N1–N8 4.056 → 3.985", "N1–N3 3.987 → 3.927", "N2–Si4 1.814 → 1.775", "Si2–N9 1.727 → 1.766", "Si3–N2 1.814 → 1.775"], "columns": "atom | place at x = 0, in Å from the defect's middle | move to x = 1, in Å | moments at x = 0 and 1, in μB | Bader charges likewise", "nearest_atoms": ["N1 | 1.25 -1.85 -0.38 | -0.05 0.05 0.00 | 0.58 0.00 | -1.07 -1.55", "P1 | -1.01 2.72 1.12 | 0.00 0.00 0.00 | 0.00 0.00 | 3.60 3.59", "N2 | 1.99 -3.06 -0.38 | 0.01 -0.01 0.00 | 0.08 0.00 | -1.46 -1.60", "N3 | -0.80 1.19 1.19 | 0.00 0.00 0.01 | 0.01 0.01 | -2.24 -2.24", "N4 | 0.51 3.44 1.07 | 0.00 0.00 0.00 | 0.00 0.00 | -2.32 -2.32", "N5 | -1.81 3.24 -0.27 | 0.00 -0.01 0.00 | 0.00 0.00 | -2.31 -2.31", "N6 | -1.82 3.27 2.50 | 0.00 0.00 0.00 | 0.00 0.00 | -2.32 -2.32", "Si1 | -0.54 -2.26 -0.37 | 0.07 0.01 0.00 | 0.02 0.00 | 3.15 3.17", "N7 | -1.99 -1.28 -0.38 | 0.02 0.00 0.00 | 0.00 0.00 | -2.34 -2.35", "Si2 | 2.35 -0.32 -0.37 | -0.08 -0.08 0.00 | 0.01 0.00 | 3.16 3.17", "N8 | -0.99 1.13 -1.98 | 0.01 0.00 -0.01 | 0.70 0.70 | -1.70 -1.70", "N9 | 1.91 1.35 -0.38 | -0.02 -0.02 0.00 | 0.01 0.01 | -2.36 -2.36", "N10 | 0.57 -0.93 2.38 | 0.00 0.01 0.06 | 0.04 0.00 | -2.36 -2.39", "Si3 | 2.78 -3.74 1.10 | -0.02 0.02 -0.02 | 0.03 0.00 | 3.17 3.17", "Si4 | 2.79 -3.74 -1.85 | -0.02 0.02 0.02 | 0.03 0.00 | 3.17 3.17"]}, "curves_in_HSE06": {"columns": "x | Q in u½Å | the cell's energy in eV above its own minimum, of P_Si–v_Si(+1) | of P_Si–v_Si(0). Brackets mark a point that the curve leaves out, as one charge's electrons are changing their state there or before it, and a dash one that wasn't obtained.", "points": ["-2.23 | -2.15 | 2.598 | –", "-1.63 | -1.58 | 1.398 | –", "-1.07 | -1.03 | 0.600 | (2.056)", "-0.53 | -0.51 | 0.146 | 1.441", "0.00 | 0.00 | 0.000 | 0.643", "0.25 | 0.24 | 0.032 | 0.368", "0.50 | 0.48 | 0.124 | 0.166", "0.75 | 0.73 | 0.263 | 0.042", "1.00 | 0.97 | (0.403) | 0.000", "1.46 | 1.41 | (0.589) | 0.149", "1.91 | 1.85 | – | 0.614", "2.36 | 2.28 | – | 1.415", "2.81 | 2.72 | – | 2.618"]}, "host_crystal": {"primitive_cell_Å": ["0.0000 0.0000 -2.9061", "3.8027 -6.5865 0.0000", "-7.6055 0.0000 0.0000"], "supercell_matrix": [[0, 2, 1], [0, 1, -1], [-4, -1, 0]], "nearest_image_Å": 13.2, "means_over_directions_in_r²SCAN": {"optical_permittivity": 4.02, "static_permittivity": 7.75, "mean_longitudinal_optical_phonon_meV": 130}, "masses_of_one_band_and_valley_in_HSE06": {"electron": {"density_of_states": 0.71, "harmonic_mean": 0.47}, "hole": {"density_of_states": 1.0, "harmonic_mean": 0.96}}}, "notes_on_the_results": {"notes_with_values_in_HSE06_unless_they_name_another_method": ["The search for starts, in HSE06 or r²SCAN, met a state well under its own lowest P_Si–v_Si(+1), at this charge or another, in which the host had rearranged further or another defect had formed. That state wasn't taken as a start.", "This P_Si–v_Si(0) lies 0.02 eV above the lowest that was found at that charge. The level between the two charges' lowest states is at 0.24 eV from the valence band's edge.", "In r²SCAN the level lies outside the gap, so one of the two charges would give up its carrier to a band."]}, "run_times": ["HSE06 relaxation and search for lower electronic states in our DFT code, 3 runs (167 atoms): 24 to 25 s each on one H100.", "HSE06 in our DFT code: both charges' relaxations, the points of both curves, and the searches for lower electronic states (167 atoms): 166 s on one H100.", "HSE06 relaxation of the perfect supercell, and band edges in the primitive cell, in our DFT code (168 atoms): 27 s on one H200.", "HSE06 electron–phonon couplings with the band edges in our DFT code (167 atoms): 79 s on one H100.", "DD-r²SCAN in our DFT code: both charges' relaxations, the points of both curves, and the searches for lower electronic states (167 atoms): 230 s on one H100.", "DD-r²SCAN relaxation of the perfect supercell, and band edges in the primitive cell, in our DFT code (168 atoms): 17 s on one H200.", "HISS in our DFT code: both charges' relaxations, the points of both curves, and the searches for lower electronic states (167 atoms): 224 s on one H100.", "HISS relaxation of the perfect supercell, and band edges in the primitive cell, in our DFT code (168 atoms): 37 s on one H200.", "r²SCAN in our DFT code: both charges' relaxations, the points of both curves, and the searches for lower electronic states (167 atoms): 779 s on 32 vCPUs (AMD EPYC 9755).", "r²SCAN relaxation of the perfect supercell, and band edges in the primitive cell, in our DFT code (168 atoms): 12 s on 32 vCPUs (AMD EPYC)."]}